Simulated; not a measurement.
{"formula": "ThCu2Si2", "space_group": "I4/mmm", "property": "Seebeck coefficient against doping and temperature", "of": {"carriers": "electrons"}, "method": {"name": "Boltzmann equation at a constant relaxation time, on r²SCAN's bands with spin–orbit coupling", "program": "The DFT code and BoltzTraP2 26.3.1", "known_error": "In our tests on six undoped semimetals at 300 K, it had the wrong sign in four, and missed the measured coefficients by 9 to 177 μV/K. In later tests with the DFT code on ScAs and WSi₂, whose bands overlap by over 1 eV, it had the right signs, and missed their small coefficients by up to 7 μV/K. Our only test on a doped crystal whose bands overlap by over 0.1 eV in r²SCAN was Cu₃SbSe₄, which is really a semiconductor, and there it missed measured coefficients by up to 340 μV/K."}, "notes": ["Each mass is that of one parabolic band with as many electrons and the same conductivity or Seebeck coefficient. Those are of the electrons alone, and count the undoped crystal's own among them.", "The values without an axis are for grains of all orientations side by side.", "While one sign of carrier conducts, the coefficient depends on how the relaxation time changes with energy, and not on its length. The second set of values has scattering in proportion to the density of states, which in doped crystals missed measurements by more, nearly always falling short, and sometimes had the wrong sign. Among undoped semimetals it had the measured sign in CoSi, NbP, NbAs, TaAs and ScAs, but on r²SCAN's bands not in Fe₂VAl.", "Doping only moves the Fermi level in the static crystal's bands, which is crude at 10²¹ per cm³. Phonon drag and polarons are left out, and whether the crystal can be so doped or so heated isn't calculated."], "caution": "Some of these results are doubtful; see the notes after them.", "values": {"net_doping_per_cm3": [1e+18, 1e+19, 1e+20, 1e+21], "seebeck_coefficient_microvolt_per_K": {"300 K": [3, 3, 3, -2], "600 K": [2, 2, 2, -4], "900 K": [-3, -3, -3, -9]}, "seebeck_coefficient_with_scattering_by_density_of_states_microvolt_per_K": {"300 K": [-11, -11, -11, -3], "600 K": [-6, -6, -6, -5], "900 K": [1, 1, 1, -1]}, "seebeck_coefficient_by_axis_microvolt_per_K": {"a": {"300 K": [1, 1, 1, 0], "600 K": [1, 1, 1, 0], "900 K": [-1, -1, -1, -2]}, "c": {"300 K": [10, 9, 8, -8], "600 K": [5, 5, 3, -17], "900 K": [-8, -8, -10, -28]}}, "conductivity_over_relaxation_time_1e18_per_ohm_m_s": {"300 K": [260, 260, 260, 260], "600 K": [270, 270, 270, 270], "900 K": [270, 270, 270, 280]}, "conductivity_over_relaxation_time_by_axis_1e18_per_ohm_m_s": {"a": {"300 K": [310, 310, 310, 310], "600 K": [310, 310, 310, 310], "900 K": [310, 310, 310, 310]}, "c": {"300 K": [170, 170, 170, 170], "600 K": [190, 190, 190, 190], "900 K": [200, 200, 200, 210]}}, "undoped_seebeck_coefficient_microvolt_per_K": {"300 K": 3, "600 K": 2, "900 K": -3}, "undoped_seebeck_coefficient_with_scattering_by_density_of_states_microvolt_per_K": {"300 K": -11, "600 K": -6, "900 K": 1}, "undoped_seebeck_coefficient_by_axis_microvolt_per_K": {"a": {"300 K": 1, "600 K": 1, "900 K": -1}, "c": {"300 K": 10, "600 K": 5, "900 K": -8}}, "undoped_conductivity_over_relaxation_time_1e18_per_ohm_m_s": {"300 K": 260, "600 K": 270, "900 K": 270}, "undoped_conductivity_over_relaxation_time_by_axis_1e18_per_ohm_m_s": {"a": {"300 K": 310, "600 K": 310, "900 K": 310}, "c": {"300 K": 170, "600 K": 190, "900 K": 200}}, "undoped_carriers_of_each_sign_per_cm3": {"300 K": 1.8e+21, "600 K": 1.9e+21, "900 K": 2e+21}, "fermi_level_above_the_conduction_band_bottom_eV": {"300 K": [0.45, 0.45, 0.45, 0.52], "600 K": [0.45, 0.45, 0.46, 0.52], "900 K": [0.45, 0.45, 0.46, 0.52]}, "conductivity_mass_in_electron_masses": {"300 K": [0.55, 0.55, 0.55, 0.54], "600 K": [0.54, 0.54, 0.54, 0.53], "900 K": [0.53, 0.53, 0.53, 0.52]}, "seebeck_mass_in_electron_masses": {"300 K": [1.3, 1.3, 1.3, 1.7], "600 K": [1.5, 1.5, 1.5, 1.7], "900 K": [1.6, 1.6, 1.6, 1.8]}, "highest_power_factor_over_relaxation_time_1e10_W_per_m_K2_s": {"300 K": 0.077, "600 K": 0.35, "900 K": 2.1}, "doping_at_that_power_factor_per_cm3": {"300 K": 1e+21, "600 K": 1e+21, "900 K": 1e+21}, "seebeck_coefficient_at_that_power_factor_microvolt_per_K": {"300 K": -2, "600 K": -4, "900 K": -9}, "overlap_of_these_bands_eV": 1.5}, "structure": {"cell": {"a": 4.118, "c": 9.747}, "sites": [["Th", "2a", 0, 0, 0], ["Cu", "4d", 0, 0.5, 0.25], ["Si", "4e", 0, 0, 0.3773]], "relaxed_in": "r²SCAN", "starting_structure": "a calculated one from the Materials Project"}, "ground_state": {"method": "r²SCAN", "program": "dft", "energy_above_hull_meV_per_atom": 0, "magnetic_order": "none"}, "notes_on_the_results": {"notes": ["The undoped crystal's own electrons and holes change the coefficient by 10 μV/K or more up to 10²¹ per cm³ at 300 K, up to 10²¹ at 600 K and up to 10²¹ at 900 K, and the second set's often at heavier doping and lower temperature too. Those values, of which some even have their sign reversed, hang on the overlap, and on giving electrons and holes the same relaxation time. r²SCAN can close a real gap.", "The bands have an overlap of 1.50 eV, against an overlap of 1.46 eV without spin–orbit coupling. A narrow gap or an overlap can change much with the method, and these results with it. r²SCAN puts empty f bands too low and filled ones too high, so these results would be unreliable if the narrow f bands of Th lay near a band edge, which this calculation doesn't tell.", "Within 0.3 eV of their bottom, the conduction bands have minima at a point near k = (0.09, 0, 0.01) (4 valleys). Here k is in the reciprocal axes of the conventional cell. Valleys with a barrier of under 15 meV between them count as one.", "BoltzTraP2 interpolated the bands from 829 k-points that symmetry leaves distinct, and misses further points in and around the overlap by about 7 meV.", "If the real crystal has a gap, even HSE06 may leave it too narrow or closed, since the structure was relaxed without one, which can move the bonds that set it.", "The undoped values hang on the overlap, and the coefficient above all on the assumption that electrons and holes have the same relaxation time. At 300, 600 and 900 K the two sets disagree even in its sign, so the bands alone don't settle it.", "The highest power factor is sought among the dopings of 10¹⁷ to 10²¹ per cm³ that give the coefficient the carriers' own sign, and leave the Fermi level within 0.5 eV of the overlap. At 300, 600 and 900 K it is still rising at one of those limits. At 300, 600 and 900 K its coefficient is under 100 μV/K in size, so the carriers' own conduction of heat would leave a poor thermoelectric.", "The remaining notes are on the crystal's structure and ground state.", "Learned potentials relaxed some other structures of this formula and put them higher, and DFT didn't calculate them, so one may still be lower."]}, "run_times": {"this_property": ["r²SCAN+SOC single point with band energies, 4 runs (5 atoms, 600 k-points): from 11 s (bands at 272 k-points) to 34 s (bands at 263 k-points) on 16 vCPUs, summing to 74 s.", "BoltzTraP2, band interpolation and Boltzmann transport (5 atoms, 10 bands, 829 irreducible k-points): 50 s on 4 vCPUs (AMD EPYC).", "BoltzTraP2, band interpolation and search for valleys (5 atoms, 10 bands, 829 irreducible k-points): 42 s on 4 vCPUs (AMD EPYC).", "Together these used 26 vCPU-minutes."]}}